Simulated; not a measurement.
{"film": "amorphous In–Ti oxide (In:Ti = 5:1)", "atoms_in_a_cell": {"In": 50, "Ti": 10, "O": 95}, "method": "Plane-wave PAW calculations in our DFT code, on periodic amorphous cells of 52 to 72 metal atoms, which a learned potential quenched and r²SCAN relaxed. The other methods are single points there, and the nuclei are at rest. DD-PBE0 has 1/ε∞ of exact exchange, and HISS is a double range-separated hybrid. DD-RSH-CAM has Thomas and Fermi's range here, counting any filled outer d shells, which isn't fitted to ε(q) as the published method's is. In the gaps that share is 0.24 and that range 1.26 Å⁻¹, while for ε∞ DD-PBE0's share is 1.11 over r²SCAN's ε∞ of the cell. The structures are from the one k-point (¼, ¼, ¼), and the levels and masses from a 2×2×2 mesh that includes Γ. Permittivities are by perturbation theory, with the field on a shifted 2×2×2 mesh in r²SCAN, and at that one k-point in DD-PBE0, which lowered a hybrid's ε∞ by 1% in a cell of InGaZnO₄. The middle of the smooth cutoff is at 540 eV, or 510 in the hybrids and 570 in TASK, and the ageing's trials were at 330.", "film's_making": "The film is modelled by 6 cubic and periodic cells of 155 atoms, with no surface and no hydrogen of their own. They're fully oxidised (In at +3, Ti at +4), so no cation dopes them, and they have no carriers. A learned potential cooled each from a melt, at 30 K/ps from 1,900 to 700 K, at no pressure. Its cations began mixed at random, and cells so small can't show whether they would separate. 1 more of this film's cells was dropped for beginning to crystallise. r²SCAN relaxed the cells to zero pressure, though a cube keeps a shear stress, mostly of 1 to 2 GPa, and aged them: it put a vacancy (neutral, and +2) or a proton at each O, or a hydride beside each metal atom, relaxed, undid that and relaxed again, and kept forms that were over 0.04 eV lower with no O–O or metal–metal bond. A wider search can still find lower ones. A sputtered or ALD film isn't made so, and its structure may differ.", "definitions": "The gap is from the highest filled level to the lowest empty one. The former is a localised tail state, so it isn't a Tauc gap. An edge's zero is the electrostatic potential within 0.5 Å of the O nuclei, less the free atom's, as a mean. It depends on the PAW datasets, so only changes between films in one method mean anything. Those aren't band offsets, since the zero moves with O's neighbours, as a core level does. The mass is the mean of three at the conduction band's minimum, with no carriers. The ions' part is harmonic and at fixed strain, and one soft mode can raise it greatly, so a film's is its cells' median. A metal atom is bonded to each O within 2.65 Å for In and 2.55 Å for Ti. The number of atoms that a state is spread over is the inverse of the sum of their shares' squares. Bragg strength is the mean of the three largest |⟨exp(ik·r)⟩|², and crystal-like atoms are counted by Steinhardt's q₆, each for the more ordered of the cations and the anions. A cell that passed 0.35 or 25% was dropped.", "known_errors": "The following tests are of the same methods in amorphous In–Ga–Zn oxides, and not in this film. In one cell of InGaZnO₄, Γ alone gave gaps within 0.05 eV (1.1%) of this mesh's in r²SCAN, TASK, HSE06, PBE0, DD-RSH-CAM and G₀W₀, and finer meshes raised r²SCAN's ε∞ by 0.4%. G₀W₀'s gap there, at Γ, was 21% wider from HSE06 than from r²SCAN. Before any ageing, eight cells of InGaZnO₄ that were three times as large had mean gaps at Γ 11 ± 4% narrower in r²SCAN and 7 ± 2% in HSE06 than eight of 168 atoms (with standard errors). So the gap isn't converged in size, probably since a larger cell holds a deeper tail state. In r²SCAN those cells were 1.3 ± 0.8% denser, and their mean bonds 0.1 to 0.2% longer. For ten cells drawn at random across the films, r²SCAN in VASP (at 600 eV, with its own PAW datasets) gave gaps at Γ 1.2 to 2.7% narrower than our DFT code's, and pressures of 0.8 to 1.1 GPa, which our DFT code's stiffnesses turn into 0.8 to 1.2% more volume. With harder datasets, at 750 eV and Γ alone, one of them had −0.6 GPa.", "lab_check": "Measured amorphous oxides with Sn, Si or Mg were compared with the nearest of our films, or with a mean of two. Films with W, Al, Hf or any other added cation weren't checked, nor were any masses, edges or permittivities. Four densities, of In–Si and In–Sn oxides, were 7.2% off in r²SCAN (root mean square), and their changes by 60% of the measured ones, which misses our bars of 5 and 50%. In–Si's three were 5 to 9% too high and In–Sn's 4% too low, but they were measured in different ways. With no bar set, ours were 16 and 21% denser than an ALD Sn–Zn oxide and SnO₂ from solution. The peaks of nine In–O, Sn–O and Zn–O bond lengths were 0.8% off (root mean square), within our bar of 2%. Against six measured gaps of oxides with Sn or Mg, HSE06's were 17 to 45% too narrow (31% on average), which misses our bar of 15%, r²SCAN's 63% and TASK's 36%, while DD-RSH-CAM's were on average 18% too wide. HISS's and DD-PBE0's were 12 and 15% off, either way (root mean squares). No method gave the changes from film to film better than guessing none, though the papers' ways of reading a gap differ by about as much as their films do. A measured gap is an extrapolated onset, which leaves out the tail states that set these.", "cell": 1, "structure_in_r²SCAN": {"cube's_side_Å": 12.6424, "positions_Å": ["In 5.276 3.311 2.158", "In 0.347 0.314 0.267", "In 7.055 0.619 2.176", "In 9.893 12.454 1.253", "In 11.763 3.247 1.248", "In 9.752 6.761 11.996", "In 2.280 3.553 12.382", "In 1.930 11.038 2.537", "In 6.924 6.539 10.206", "In 9.092 4.784 5.775", "In 7.081 1.146 11.579", "In 11.788 9.800 0.464", "In 3.309 9.268 5.074", "In 2.283 12.325 5.892", "In 10.207 5.826 2.434", "In 0.277 6.224 9.631", "In 5.473 3.808 11.123", "In 0.065 7.848 3.485", "In 11.415 3.658 7.604", "In 5.537 4.641 7.455", "In 3.093 1.014 10.607", "In 5.704 5.830 4.458", "In 6.809 2.609 5.064", "In 9.971 2.031 3.859", "In 3.910 0.192 0.989", "In 8.919 7.664 4.721", "In 8.285 3.551 1.160", "In 3.209 3.377 5.281", "In 3.616 6.859 11.678", "In 6.054 10.456 0.935", "In 11.122 0.437 6.748", "In 8.281 2.595 8.231", "In 6.278 9.145 3.820", "In 11.785 7.645 6.658", "In 4.853 1.267 8.073", "In 4.960 12.354 4.276", "In 8.262 11.667 4.873", "In 8.358 9.690 11.617", "In 9.760 6.382 8.667", "In 9.074 9.317 2.051", "In 11.458 10.860 4.292", "In 1.901 10.150 11.391", "In 0.704 12.584 8.819", "In 4.899 10.598 10.157", "In 3.344 8.316 1.821", "In 0.667 1.265 3.568", "In 8.723 9.606 8.178", "In 11.581 9.372 9.584", "In 2.054 3.295 8.309", "In 2.283 6.096 6.663", "Ti 1.959 9.351 8.167", "Ti 0.213 4.691 4.741", "Ti 10.235 12.457 10.452", "Ti 6.563 6.590 0.915", "Ti 12.546 2.446 10.485", "Ti 1.927 4.780 2.432", "Ti 4.715 7.940 8.348", "Ti 9.814 3.579 10.786", "Ti 0.485 6.544 0.502", "Ti 5.809 11.000 7.126", "O 8.859 5.681 3.981", "O 10.124 3.595 2.482", "O 8.845 2.690 5.436", "O 4.499 12.501 6.423", "O 5.958 12.572 0.337", "O 2.112 6.488 1.678", "O 5.730 6.757 7.651", "O 5.985 5.436 2.345", "O 8.306 10.899 0.799", "O 3.211 11.296 4.227", "O 0.458 12.505 6.811", "O 10.842 1.643 10.627", "O 5.252 1.806 10.251", "O 5.708 9.527 8.288", "O 4.954 1.090 2.617", "O 2.739 8.578 12.427", "O 12.301 5.793 3.250", "O 11.642 1.111 1.811", "O 1.838 2.979 10.381", "O 10.687 9.102 7.754", "O 10.180 1.917 7.787", "O 1.209 6.446 11.477", "O 4.893 7.381 0.701", "O 3.696 4.808 11.571", "O 8.992 0.232 3.187", "O 6.280 10.047 11.526", "O 6.360 2.939 0.221", "O 8.443 9.704 4.144", "O 5.315 10.123 5.556", "O 3.220 7.986 7.075", "O 11.734 5.732 7.971", "O 10.153 11.595 5.694", "O 4.909 7.317 10.098", "O 0.880 0.483 10.812", "O 0.750 4.598 0.872", "O 11.607 1.360 4.858", "O 7.281 2.687 2.845", "O 9.109 5.319 10.526", "O 8.181 7.734 8.921", "O 0.002 9.324 11.287", "O 6.797 0.489 4.913", "O 0.589 11.806 3.979", "O 1.892 0.478 1.835", "O 2.404 1.493 4.828", "O 0.089 8.143 1.381", "O 2.720 0.924 8.557", "O 6.909 4.677 5.841", "O 8.472 12.614 10.517", "O 11.321 5.991 0.534", "O 0.300 2.404 12.374", "O 5.023 3.448 4.267", "O 11.190 12.108 8.905", "O 3.937 3.123 7.392", "O 0.596 6.595 5.509", "O 3.917 10.660 1.491", "O 2.266 10.305 6.630", "O 1.024 10.559 9.208", "O 7.021 8.539 1.816", "O 6.510 2.345 7.293", "O 4.127 5.377 5.927", "O 0.620 8.053 8.284", "O 6.286 4.662 9.390", "O 9.783 6.852 6.423", "O 3.416 11.633 11.257", "O 11.651 4.061 10.221", "O 8.239 2.680 10.338", "O 10.262 7.864 3.039", "O 3.419 1.804 12.451", "O 11.923 8.991 5.011", "O 7.657 10.943 6.946", "O 2.227 5.019 4.172", "O 3.287 9.292 9.454", "O 5.510 12.003 8.742", "O 0.496 3.383 3.216", "O 8.532 5.727 1.056", "O 6.345 11.206 3.006", "O 8.463 1.283 0.659", "O 11.044 7.275 10.187", "O 3.260 3.785 1.771", "O 1.310 3.977 6.295", "O 6.330 5.567 12.086", "O 9.588 10.267 10.042", "O 0.944 10.944 0.611", "O 0.161 2.289 8.523", "O 1.883 9.016 3.350", "O 11.020 11.909 12.143", "O 6.856 7.495 4.894", "O 7.803 7.649 11.796", "O 10.831 10.696 2.248", "O 9.983 8.784 0.143", "O 9.296 4.425 7.876", "O 10.016 3.522 12.514", "O 4.411 8.111 3.680", "O 2.001 5.417 8.624", "O 11.299 4.248 5.543"], "greatest_shear_stress_from_being_held_cubic_GPa": 1.7}, "network_in_r²SCAN": {"percent_of_atoms_by_their_number_of_bonds": {"In": {"4": 8, "5": 22, "6": 70}, "Ti": {"5": 70, "6": 30}, "O": {"2": 2, "3": 44, "4": 54}}, "bonds'_quartiles_Å": {"In–O": [2.112, 2.165, 2.235], "Ti–O": [1.861, 1.925, 2.029]}, "percent_of_linked_polyhedra_that_share": {"a corner": 67, "an edge": 33, "a face": 0}, "radius_of_a_cell's_widest_void_to_the_nuclei_Å": 2.4, "Bragg_strength": 0.24, "percent_of_crystal-like_atoms": 17, "mean_Bader_charges_e": {"In": 1.95, "Ti": 2.29, "O": -1.27}}, "edge_states_in_HSE06": {"highest_filled": {"atoms_that_it_is_spread_over": 15, "percent_on": {"In": 6, "Ti": 1, "O": 94}}, "lowest_empty": {"atoms_that_it_is_spread_over": 129, "percent_on": {"In": 43, "Ti": 3, "O": 54}}}, "warnings_on_these_values": ["permittivities: soft_polar_mode", "DD-PBE0's ε∞: coarse_field_mesh"], "values": {"gap, in eV": {"r²SCAN": 1.68, "TASK": 2.6, "HSE06": 2.63, "HISS": 3.52, "DD-PBE0": 3.25, "DD-RSH-CAM": 3.93}, "valence edge against a reference at the O atoms, in eV": {"r²SCAN": -10.48, "TASK": -11.03, "HSE06": -11.18, "HISS": -12.2, "DD-PBE0": -11.52, "DD-RSH-CAM": -12.24}, "conduction edge against a reference at the O atoms, in eV": {"r²SCAN": -8.79, "TASK": -8.42, "HSE06": -8.54, "HISS": -8.67, "DD-PBE0": -8.27, "DD-RSH-CAM": -8.31}, "electron's effective mass, in m₀": {"r²SCAN": 0.3, "TASK": 0.361, "HSE06": 0.308}, "optical permittivity ε∞": {"r²SCAN": 4.56, "DD-PBE0": 4.16}, "ions' part of the static permittivity": {"r²SCAN": 14.1}, "density, in g/cm³": {"r²SCAN": 6.36}, "mean In–O bond, in Å": {"r²SCAN": 2.188}, "mean Ti–O bond, in Å": {"r²SCAN": 1.958}, "mean number of bonds of In": {"r²SCAN": 5.62}, "mean number of bonds of Ti": {"r²SCAN": 5.3}, "mean number of bonds of O": {"r²SCAN": 3.52}}, "ageing_in_r²SCAN": {"trials": 759, "distinct_lower_forms_found,_summed_over_their_rounds": 5, "lower_forms_taken": 2, "each_cell's_fall_in_energy_eV": [0.26], "like_trials_afterwards_at_random_sites": 24, "falls_of_over_0.04_eV_in_those": []}, "note_on_the_runs": "A run of the ageing, or of its test, holds up to about 50 relaxations, of which only the longest gives the steps and atoms below. A figure in a warning there is one run's.", "run_times": ["anneals by molecular dynamics, and relaxations with a learned potential, and not DFT, 3 runs (155 atoms): 73 to 585 s each on one shared H100.", "r²SCAN relaxation of the atoms and the volume, in our DFT code, 3 runs (155 atoms): 47 to 106 s each on 16 vCPUs (AMD EPYC, Intel Xeon).", "rough r²SCAN relaxations that age the cell, in our DFT code, 253 runs (154 to 156 atoms): 212 to 3,150 s each on 8 vCPUs (AMD EPYC, Intel Xeon).", "r²SCAN relaxations of the ageing's lower forms, in our DFT code, 2 runs (155 atoms): 83 to 117 s each on 16 vCPUs (Intel Xeon).", "permittivities by perturbation theory, in r²SCAN and then DD-PBE0, in our DFT code (155 atoms): 82 s on one H100.", "single points in r²SCAN, TASK, HSE06, HISS, DD-PBE0, DD-RSH-CAM, with the search for lower states, in our DFT code (155 atoms): 4,935 s on 32 vCPUs (Intel Xeon).", "effective masses by perturbation theory, in r²SCAN, TASK and HSE06, in our DFT code (155 atoms): 336 s on 32 vCPUs (Intel Xeon).", "r²SCAN relaxations that test the cell's ageing, in our DFT code (154 atoms): 2,138 s on 16 vCPUs (AMD EPYC)."]}